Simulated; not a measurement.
{"material": "amorphous SiO₂/largely crystalline HfO₂ with an oxide layer of 50% Ta and 50% Zr, at 10.9×10¹⁴ cations/cm²", "family": "thinner and thicker dipole layers between amorphous silica and largely crystalline hafnia", "design": {"dopant": "Ta", "codopant": "Zr", "share": 50, "cations": 12}, "added_cations_1e14_per_cm2": {"Ta": 5.44, "Zr": 5.44}, "method": "Learned potentials made this structure. NEP89 quenched the two films, and PET-MAD relaxed them, and then, with every mass set to 25 u, melted the middle of the stack at 5000 K, held it at 3200 K for 4.5 ps, cooled it to 1400 K in 9 ps and then to 100 K, and relaxed it. r²SCAN at 500 eV (PAW, Γ point, dipole correction) then relaxed it for up to 12 steps, towards 0.12 eV/Å. Atoms tagged 0 stayed where the potentials put them, and those tagged 2 moved as one body. The undoped stacks' and crystalline oxides' values were calculated beforehand in the DFT code, with the same PAW files. A threshold shift is the vacuum step of a blank, which is the same stack with a layer of HfO₂, less this stack's. The blank's layer has as many cations as this one. What HSE06 adds to the blank is taken from a blank with eight. No cell was tested for whether bonds still join the silica to the hafnia.", "check_against_measurements": "At this dose the method failed its check. With La, Al and Y, mean shifts from the blank were 0.37 V off, where predicting no shift gives 0.29, though the three came out in the measured order. From the stack with no layer, which wasn't the check's zero, they were 0.20 V off. The measured values were interpolated or scaled from other doses, and the other elements and quantities are unchecked at this one. Measured with Ta alone, in other stacks: about +0.1 V from a cap of unknown dose (Sato et al., VLSI Symposium 2008). No measured shift was compared for Zr.", "limits": "There is no silicon channel, gate metal or fixed charge, and the layer was put at the interface by hand. The potentials have no explicit long-range electrostatics. PET-MAD's energies favour large dipoles more than r²SCAN's do, so it probably exaggerates differences between layers. The slab's free faces can set its gap. The melt's height is fixed by an assumed volume for each oxide, which the added thickness mostly repeats.", "note": "This is one small glass. Its step scatters from glass to glass by 0.6 to 1.2 V, depending on the layer, so only the mean of many is a prediction. A state's shares are as the DFT code divides it among the atoms, and another division would give other shares.", "zero_of_the_shifts": "The blank only adds HfO₂ to HfO₂, which should shift nothing, yet its vacuum step lies 0.41 ± 0.05 V from that of the stack with no layer, for an unknown cause. So the zero of these shifts is unsure by about that much, and those from the blank were mostly more negative than the measured ones. This layer's mean shift is negative from the blank and positive from the stack with no layer, so the calculation doesn't show which way it moves a threshold.", "threshold_shift_of_all_cells_V": {"mean": -0.177, "standard_error": 0.065, "cells": 128, "mean_from_the_stack_with_no_layer": 0.232}, "r2SCAN": {"vacuum_step_hafnia_less_silica_eV": -2.097, "slab_gap_eV": 3.902, "highest_filled_state_shares": {"Si": 0.01, "O": 0.96, "Hf": 0.01, "Zr": 0.01, "Ta": 0.02}, "lowest_empty_state_shares": {"Si": 0.0, "O": 0.35, "Hf": 0.04, "Zr": 0.19, "Ta": 0.41}, "threshold_shift_V": 0.104, "largest_force_left_eV_per_angstrom": 0.085, "dopants": {"Ta": {"effective_coordination_number": 5.2, "oxygen_bond_angstrom": 1.943, "share_of_its_oxygens_on_Si": 0.25, "share_of_its_oxygens_on_Hf": 0.21}, "Zr": {"effective_coordination_number": 5.05, "oxygen_bond_angstrom": 2.069, "share_of_its_oxygens_on_Si": 0.26, "share_of_its_oxygens_on_Hf": 0.33}}, "Si_O_Si_bridges": 40, "oxygens_on_one_Si": 16, "O_O_bonds": 0}, "structure_from_the_learned_potentials": {"cell_angstrom": [10.5, 10.5, 31.0], "elements": "Si Si Si O O Si O Si O O O O O Si O Si O Si O O O Si O O Si O O O O O Si Si Si O Si Si O Si O O O O Si O Si O O O O O Si Si O O O Si Si O O O Si O O Si O O O O O O O O O O Hf O Hf Hf Hf O O Hf O O O O O O Hf Hf O Hf Hf O O Hf Hf O O Hf Hf Hf O O O Hf O Hf O Hf Hf O O O O O Hf O O Hf O O O O O O O O O O Hf O O O O O Hf O O Hf O O O Hf O O O O Zr O O O Ta Zr Ta Zr O O Zr Zr O O O O Zr O O O O O O Ta Ta O O O O O O O Ta Ta O", "tags": "011111111000010101011101111100100011001111100111110000000001000010010111211122221121122112212122121221212111221211121122111121211211222121222221111111111111111111111111111111111111111", "positions_angstrom": [[6.223, 4.49, 6.555], [6.355, 4.644, 9.534], [8.184, 2.725, 10.718], [3.676, 3.633, 13.278], [7.173, 4.913, 15.381], [1.581, 5.565, 10.756], [1.053, 4.854, 9.397], [4.803, 0.67, 17.971], [8.893, 0.138, 17.831], [4.187, 0.811, 5.904], [7.568, 8.087, 6.006], [6.368, 3.982, 8.083], [7.666, 4.291, 5.807], [5.864, 8.839, 11.884], [9.73, 7.758, 7.487], [3.269, 2.206, 13.897], [4.166, 2.169, 8.099], [5.92, 1.276, 15.374], [9.373, 4.705, 7.742], [4.977, 9.468, 18.32], [0.527, 5.204, 11.944], [3.584, 0.178, 11.636], [4.89, 8.663, 6.36], [9.876, 6.059, 19.899], [7.9, 4.854, 16.814], [5.01, 5.61, 9.431], [7.285, 5.96, 9.95], [6.855, 9.68, 10.885], [3.679, 10.112, 8.198], [10.27, 10.38, 7.215], [7.358, 10.424, 9.507], [9.988, 9.17, 8.229], [6.169, 7.696, 6.815], [6.127, 0.39, 8.38], [5.968, 6.928, 9.682], [3.859, 5.061, 12.552], [9.416, 6.224, 5.458], [9.2, 7.764, 5.952], [9.436, 3.41, 9.957], [5.436, 5.447, 12.76], [4.509, 1.559, 14.671], [0.114, 9.151, 11.482], [1.318, 8.747, 10.444], [8.571, 9.499, 8.906], [10.389, 3.931, 8.754], [5.244, 7.755, 10.843], [8.049, 1.27, 10.054], [6.73, 3.458, 10.542], [1.658, 7.172, 10.549], [9.953, 3.526, 14.704], [9.216, 4.729, 6.111], [3.746, 9.859, 6.578], [6.428, 7.874, 8.439], [5.076, 3.48, 5.95], [2.205, 9.547, 6.037], [0.645, 10.102, 5.882], [0.906, 2.618, 6.212], [0.977, 9.071, 8.849], [0.717, 1.18, 5.41], [3.07, 5.0, 11.139], [3.995, 2.358, 6.478], [5.842, 6.102, 6.517], [2.51, 2.918, 6.086], [4.596, 0.791, 8.861], [4.35, 0.972, 10.436], [0.59, 2.769, 7.832], [10.373, 3.712, 5.535], [2.548, 9.666, 10.945], [10.183, 8.895, 5.186], [8.71, 9.049, 14.032], [2.969, 6.209, 13.339], [4.709, 9.834, 12.429], [9.761, 4.642, 23.991], [1.181, 3.159, 21.652], [8.996, 2.101, 18.518], [8.274, 3.346, 17.248], [1.012, 0.507, 24.284], [6.261, 8.415, 25.381], [2.757, 3.168, 25.384], [6.261, 9.889, 23.992], [6.872, 3.608, 21.019], [9.882, 1.894, 21.7], [6.26, 1.916, 23.799], [0.95, 0.637, 22.168], [6.015, 6.792, 20.097], [4.509, 1.872, 25.756], [1.011, 1.877, 25.756], [8.046, 1.063, 22.145], [6.287, 1.768, 21.265], [9.761, 3.17, 25.384], [2.762, 9.892, 23.998], [9.734, 7.242, 21.613], [6.258, 3.167, 25.383], [3.344, 0.424, 17.326], [1.011, 7.125, 25.757], [9.764, 8.419, 25.385], [4.344, 9.871, 20.467], [2.761, 1.919, 23.798], [0.265, 1.952, 17.234], [4.511, 0.505, 24.283], [4.508, 5.753, 24.277], [8.217, 9.812, 19.761], [6.264, 7.165, 23.794], [4.068, 7.025, 17.856], [8.007, 1.872, 25.755], [1.05, 9.822, 20.357], [2.626, 0.622, 20.287], [2.833, 1.994, 21.741], [8.012, 7.122, 25.75], [1.01, 5.758, 24.281], [6.494, 7.781, 21.799], [1.007, 4.319, 25.81], [4.99, 1.208, 19.502], [2.513, 5.769, 20.201], [1.369, 4.254, 18.402], [4.509, 4.313, 25.805], [0.704, 4.648, 20.351], [0.899, 5.882, 22.119], [9.767, 1.921, 23.8], [2.762, 8.417, 25.383], [4.425, 8.424, 21.895], [4.467, 5.88, 22.16], [8.33, 8.718, 21.605], [6.347, 9.624, 20.662], [8.009, 4.314, 25.806], [9.678, 3.214, 20.108], [9.763, 9.892, 23.997], [7.972, 6.253, 22.155], [8.304, 6.117, 13.45], [6.26, 4.639, 23.991], [2.77, 7.205, 21.669], [9.945, 0.596, 20.131], [4.512, 7.12, 25.75], [2.76, 7.168, 23.797], [9.772, 7.171, 23.798], [1.136, 9.817, 18.125], [8.01, 5.754, 24.279], [1.066, 8.407, 21.796], [2.758, 4.641, 23.995], [8.011, 0.503, 24.284], [4.513, 9.562, 25.808], [8.009, 9.564, 25.809], [1.013, 9.567, 25.814], [5.375, 4.807, 20.699], [2.799, 8.167, 15.733], [4.784, 6.228, 15.197], [9.284, 5.742, 16.945], [0.913, 10.12, 14.977], [10.089, 7.243, 18.033], [2.967, 4.789, 16.478], [4.455, 4.517, 18.937], [2.804, 8.582, 19.868], [10.381, 9.426, 13.399], [2.937, 8.883, 17.617], [2.953, 6.397, 15.198], [7.91, 9.233, 15.913], [0.462, 7.615, 13.68], [6.888, 5.444, 17.942], [10.247, 5.774, 13.632], [1.079, 3.653, 16.165], [1.543, 6.993, 17.885], [7.072, 2.115, 14.615], [7.707, 8.437, 18.289], [1.075, 5.485, 15.201], [6.14, 7.22, 17.978], [6.378, 8.01, 13.168], [9.974, 8.533, 19.73], [4.346, 3.17, 21.374], [2.076, 2.494, 14.97], [5.766, 1.536, 17.002], [4.538, 0.682, 22.117], [6.532, 6.311, 14.137], [8.915, 2.084, 14.029], [6.297, 10.214, 15.38], [8.429, 2.774, 12.316], [9.993, 0.849, 13.097], [7.515, 1.301, 19.626], [2.863, 1.19, 12.68], [6.876, 7.508, 15.921], [9.858, 8.658, 16.562], [0.099, 0.076, 16.617], [2.986, 5.449, 18.306], [9.076, 0.717, 15.491]]}, "structure_after_r2SCAN": {"cell_angstrom": [10.5, 10.5, 31.0], "elements": "Si Si Si O O Si O Si O O O O O Si O Si O Si O O O Si O O Si O O O O O Si Si Si O Si Si O Si O O O O Si O Si O O O O O Si Si O O O Si Si O O O Si O O Si O O O O O O O O O O Hf O Hf Hf Hf O O Hf O O O O O O Hf Hf O Hf Hf O O Hf Hf O O Hf Hf Hf O O O Hf O Hf O Hf Hf O O O O O Hf O O Hf O O O O O O O O O O Hf O O O O O Hf O O Hf O O O Hf O O O O Zr O O O Ta Zr Ta Zr O O Zr Zr O O O O Zr O O O O O O Ta Ta O O O O O O O Ta Ta O", "tags": "011111111000010101011101111100100011001111100111110000000001000010010111211122221121122112212122121221212111221211121122111121211211222121222221111111111111111111111111111111111111111", "positions_angstrom": [[6.223, 4.49, 6.555], [6.377, 4.661, 9.524], [8.19, 2.725, 10.673], [3.63, 3.65, 13.241], [7.19, 4.817, 15.215], [1.64, 5.548, 10.664], [1.066, 4.873, 9.318], [4.855, 0.592, 17.786], [8.938, 0.035, 17.654], [4.187, 0.811, 5.904], [7.568, 8.087, 6.006], [6.368, 3.982, 8.083], [7.666, 4.291, 5.807], [5.864, 8.84, 11.849], [9.73, 7.758, 7.487], [3.294, 2.187, 13.824], [4.166, 2.169, 8.099], [5.977, 1.227, 15.227], [9.373, 4.705, 7.742], [5.026, 9.391, 18.134], [0.583, 5.221, 11.855], [3.601, 0.157, 11.616], [4.89, 8.663, 6.36], [9.912, 5.961, 19.653], [7.969, 4.768, 16.617], [5.027, 5.614, 9.429], [7.298, 5.978, 9.954], [6.863, 9.694, 10.879], [3.679, 10.112, 8.198], [10.27, 10.38, 7.215], [7.358, 10.426, 9.49], [9.988, 9.17, 8.229], [6.169, 7.696, 6.815], [6.127, 0.39, 8.38], [5.974, 6.934, 9.676], [3.888, 5.014, 12.42], [9.416, 6.224, 5.458], [9.2, 7.764, 5.952], [9.458, 3.42, 9.961], [5.475, 5.364, 12.592], [4.587, 1.577, 14.53], [0.14, 9.028, 11.409], [1.38, 8.699, 10.394], [8.571, 9.499, 8.906], [10.389, 3.931, 8.754], [5.216, 7.787, 10.796], [8.059, 1.273, 10.022], [6.743, 3.464, 10.524], [1.793, 7.145, 10.462], [10.013, 3.474, 14.598], [9.216, 4.729, 6.111], [3.746, 9.859, 6.578], [6.428, 7.874, 8.439], [5.076, 3.48, 5.95], [2.205, 9.547, 6.037], [0.645, 10.102, 5.882], [0.906, 2.618, 6.212], [0.977, 9.071, 8.849], [0.717, 1.18, 5.41], [3.093, 4.892, 11.021], [3.995, 2.358, 6.478], [5.842, 6.102, 6.517], [2.51, 2.918, 6.086], [4.596, 0.791, 8.861], [4.367, 0.965, 10.434], [0.59, 2.769, 7.832], [10.373, 3.712, 5.535], [2.569, 9.638, 10.94], [10.183, 8.895, 5.186], [8.713, 8.993, 13.839], [3.05, 6.245, 13.14], [4.721, 9.827, 12.429], [9.785, 4.53, 23.759], [1.231, 3.04, 21.398], [9.025, 2.002, 18.324], [8.345, 3.26, 17.043], [1.036, 0.394, 24.052], [6.285, 8.303, 25.149], [2.781, 3.056, 25.151], [6.285, 9.777, 23.76], [6.932, 3.484, 20.797], [9.922, 1.791, 21.474], [6.284, 1.804, 23.566], [0.982, 0.526, 21.947], [6.037, 6.718, 19.886], [4.533, 1.76, 25.524], [1.034, 1.765, 25.524], [8.088, 0.94, 21.918], [6.325, 1.655, 21.053], [9.784, 3.058, 25.152], [2.786, 9.78, 23.766], [9.757, 7.131, 21.374], [6.281, 3.055, 25.151], [3.403, 0.342, 17.126], [1.034, 7.013, 25.525], [9.788, 8.307, 25.153], [4.378, 9.762, 20.262], [2.785, 1.807, 23.566], [0.306, 1.861, 17.105], [4.534, 0.393, 24.051], [4.532, 5.641, 24.045], [8.246, 9.715, 19.563], [6.288, 7.053, 23.562], [4.117, 6.965, 17.676], [8.03, 1.76, 25.522], [1.086, 9.716, 20.154], [2.666, 0.511, 20.078], [2.888, 1.9, 21.512], [8.035, 7.01, 25.518], [1.034, 5.646, 24.048], [6.516, 7.69, 21.584], [1.03, 4.207, 25.578], [5.02, 1.12, 19.322], [2.53, 5.682, 19.986], [1.415, 4.173, 18.202], [4.533, 4.201, 25.572], [0.728, 4.549, 20.132], [0.898, 5.754, 21.893], [9.79, 1.809, 23.568], [2.785, 8.305, 25.151], [4.448, 8.334, 21.705], [4.516, 5.784, 21.928], [8.364, 8.607, 21.394], [6.38, 9.539, 20.48], [8.033, 4.202, 25.574], [9.701, 3.124, 19.901], [9.787, 9.779, 23.764], [7.988, 6.14, 21.918], [8.328, 6.063, 13.326], [6.284, 4.527, 23.759], [2.809, 7.109, 21.438], [9.986, 0.503, 19.918], [4.536, 7.008, 25.518], [2.783, 7.056, 23.564], [9.795, 7.059, 23.565], [1.195, 9.716, 17.946], [8.033, 5.642, 24.047], [1.094, 8.285, 21.582], [2.781, 4.529, 23.763], [8.034, 0.391, 24.051], [4.536, 9.45, 25.576], [8.033, 9.451, 25.577], [1.037, 9.455, 25.581], [5.456, 4.706, 20.486], [2.895, 8.135, 15.524], [4.815, 6.119, 15.059], [9.368, 5.651, 16.67], [0.975, 10.074, 14.85], [10.136, 7.153, 17.808], [3.026, 4.711, 16.3], [4.527, 4.459, 18.732], [2.842, 8.472, 19.672], [10.412, 9.368, 13.285], [2.996, 8.807, 17.402], [2.986, 6.353, 14.999], [7.938, 9.163, 15.719], [0.497, 7.57, 13.661], [7.017, 5.369, 17.789], [10.267, 5.732, 13.53], [1.126, 3.601, 16.047], [1.593, 6.91, 17.643], [7.148, 2.04, 14.485], [7.733, 8.351, 18.096], [1.179, 5.391, 15.002], [6.193, 7.118, 17.772], [6.389, 7.958, 13.089], [10.009, 8.433, 19.52], [4.389, 3.09, 21.156], [2.115, 2.384, 14.919], [5.832, 1.48, 16.855], [4.563, 0.583, 21.905], [6.549, 6.231, 13.985], [8.989, 2.027, 13.914], [6.319, 10.153, 15.226], [8.468, 2.773, 12.259], [10.047, 0.79, 12.956], [7.546, 1.188, 19.422], [2.861, 1.184, 12.62], [6.921, 7.412, 15.751], [9.882, 8.579, 16.371], [0.148, -0.002, 16.476], [3.051, 5.38, 18.101], [9.119, 0.616, 15.338]]}, "run_times": ["melt and quench of 2 cells with the learned potential PET-MAD, 64 runs (183 atoms): 2,191 to 5,471 s each on 4 vCPUs (AMD EPYC, Intel Xeon).", "r²SCAN relaxation, 128 runs (183 atoms): 156 to 1,100 s each on 16 vCPUs (AMD EPYC, Intel Xeon).", "HSE06 single point, 4 runs (183 atoms): 549 to 808 s each on 16 vCPUs (AMD EPYC)."]}